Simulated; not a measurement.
{"formula": "Sc3SiC", "space_group": "P4/mbm", "property": "relaxed structure and formation energy", "method": {"name": "r²SCAN", "program": "dft", "known_error": "On alloys and other crystals with few anions or none in our tests, it missed measured formation enthalpies by 0.05 eV per atom and volumes by 1.5% on average. Its competing phases and elements may have used any of our builds. Put on one zero, their energies agreed within 0.13 meV per atom in nine of ten, but about one magnetic run in fifty ended in another state."}, "notes": ["A learned potential took the relaxation's first steps, and DFT finished it. No distortion of lower symmetry was looked for, except any that an order of spins or orbitals brings, so the crystal may be unstable against one.", "The hull is built from a list of measured and predicted phases of these elements, in the same method. Most of those were relaxed by a learned potential and then loosely by DFT, which in a few left the potential's cell as it was.", "In our tests the cohesive energies of 22 transition metals missed by 0.4 eV per atom on average, and a compound carries its elements' errors in proportion.", "The states at the Fermi level are averaged over about 0.1 eV.", "A label such as Sc1 counts that element's sites, in the structure's order.", "The formation energy is relative to hcp Sc (ferromagnetic in r²SCAN, unlike the real metal; the moments lower that metal by about 40 meV per Sc atom), diamond Si and graphite."], "structure": {"cell": {"a": 6.243, "c": 4.43}, "sites": [["Sc", "2a", 0, 0, 0], ["Sc", "4h", 0.2306, 0.7306, 0.5], ["Si", "2d", 0, 0.5, 0], ["C", "2b", 0, 0, 0.5]], "relaxed_in": "r²SCAN", "before_relaxation": {"source": "a calculated one from the Alexandria database", "space_group": "P4/mbm", "cell": {"a": 6.257, "c": 4.437}, "sites": [["Sc", "2a", 0, 0, 0], ["Sc", "4h", 0.232, 0.732, 0.5], ["Si", "2d", 0, 0.5, 0], ["C", "2b", 0, 0, 0.5]]}}, "values": {"formation_energy_eV_per_atom": -0.78, "energy_above_hull_meV_per_atom": 0, "cohesive_energy_eV_per_atom": 5.65, "band_gap_eV": 0.0, "states_at_fermi_level_per_eV_per_atom": 0.5, "unenhanced_sommerfeld_coefficient_mJ_per_K2_per_mol_of_atoms": 1.17, "density_g_per_cm3": 3.37, "volume_Å3_per_atom": 17.26, "magnetic_order": "none", "dimensions_of_bonding": 3, "is_polar": false, "nearest_neighbours_Å": {"Sc–C": 2.21, "Sc–Si": 3.01}, "neighbours": {"Sc1": "2 C at 2.21 Å (180° apart), 4 Si at 3.12 Å and 8 Sc at 3.13 Å", "Sc2": "2 C at 2.21 Å (171° apart), 4 Si (2 at 3.01 and 2 at 3.25 Å) and 8 Sc at 3.13 Å", "Si": "12 Sc (4 at 3.01, 4 at 3.12 and 4 at 3.25 Å) [cuboctahedron]", "C": "6 Sc at 2.21 Å [CSc₆ octahedron]"}, "lowest_mixture_of_other_formulas": [{"formula": "Sc15Si9C", "space_group": "P6_3mc", "share_of_atoms": 0.556, "formation_energy_eV_per_atom": -0.827, "structure_is_by_analogy": true}, {"formula": "Sc4C3", "space_group": "I-43d", "share_of_atoms": 0.311, "formation_energy_eV_per_atom": -0.641, "structure_is_from": "the Materials Project"}, {"formula": "Sc2C", "space_group": "R-3m", "share_of_atoms": 0.133, "formation_energy_eV_per_atom": -0.579, "structure_is_by_analogy": true}], "energy_above_that_mixture_meV_per_atom": -44}, "notes_on_the_results": {"notes": ["Another structure of this formula, one built by analogy with a form of Sc₃SnC, in space group Pm-3m, is level with the crystal, and has nearly the same volume.", "No lower state came from starting with parallel or opposed spins."]}, "run_times": {"relaxation_and_ground_state": ["The learned potential PET-MAD, first guess at the structure, which DFT may not use (10 atoms): 11 s on 4 vCPUs (AMD EPYC).", "r²SCAN single point, 8 runs (10 atoms): from 6 s (300 k-points, light settings) to 18 s (504 k-points) on 4 vCPUs (AMD EPYC), summing to 1.9 min.", "r²SCAN single point, 4 runs (spin-polarised, light settings): from 10 s to 12 s (both of those: 20 atoms, 150 k-points) on 16 vCPUs (AMD EPYC), summing to 46 s.", "r²SCAN relaxation (10 atoms, 216 k-points, 5 steps): 18 s on 4 vCPUs (AMD EPYC).", "r²SCAN single point with band energies (10 atoms, 250 k-points, bands at 153 k-points): 9 s on 16 vCPUs (AMD EPYC).", "Together these used 24 vCPU-minutes."]}}